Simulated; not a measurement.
{"material": "amorphous Hf₂Si₂O₅N₂", "defect": "holes trapped by the film itself, singly and as a closed-shell pair", "method": "These results are calculated by density functional theory, in the hybrid HSE06 unless a key names another functional. The film is modelled by 6 periodic cells, with no surface, which were chosen from 12 for a low energy, a wide gap and few dangling bonds. First the learned potential PET-MAD-S 1.6 quenched them from the melt at about 70 K/ps, with springs to keep hot anions from pairing. r²SCAN then aged each by keeping whichever of over 100 local disturbances lowered it, and r²SCAN+rVV10 relaxed it to zero stress. Plain r²SCAN then relaxed its atoms once more. Each site is one cell, with the deepest trap that was found in it at each charge. A pair can lie elsewhere than a single carrier, or switch several bonds, so U needn't be one trap's. Our plane-wave PAW DFT code relaxed each charge at fixed volume and spin, first in r²SCAN (500 eV) from distorted starts and from the neighbouring charges' structures, and then in HSE06 (450 eV) from the best of those, at Γ. Spin–orbit coupling and zero-point motion are left out. Charged cells have Kumagai and Oba's correction, and vertical levels that of Gake et al., both in our own code, with the film's dielectric constants from perturbation theory in r²SCAN, at Γ in one to three of its cells.", "known_error": "In our tests, mostly on vacancies, H and main-group guests in oxides and nitrides, a site's thermodynamic level in HSE06 moved by 0.05 eV in VASP at the same structures (root mean square), by 0.2 in a cell four times as large, and by 0.2 with 60% more starts, which moved a mean of six sites by 0.1. Most hardly moved, and a few by 1 eV or more. Those starts moved HSE06's vertical levels by 0.4 eV, and formation energies in both HSE06 and r²SCAN by 0.2, apart from two sites in Si₃N₄. Where we compared them, HSE06's gaps of such cells lay from about 1.5 eV under measured ones (SiO₂ and AlN) to about 1 over (Nb₂O₅), so whether a level near an edge is in a real film's gap isn't settled.", "check_against_measurements": "We found no measured level of an identified defect in an amorphous nitride. In HSE06, eleven vertical levels in amorphous oxides were 0.9 eV from measured absorption, photoemission and detrapping energies (root mean square), which misses our bar of 0.6, though an absorption also has the attraction that these leave out. The error in a change was 1.2 eV, against 2.1 for predicting none. HSE06's thermodynamic levels in two silicate glasses failed against redox potentials in melts: under 80% of pairs were in order, and changes were worse than predicting none. A melt compensates each charge and these cells don't, and the errors follow the defect's charge, by about 1 eV for each unit.", "definitions": "A level is the Fermi level at which two relaxed charges are equal in energy, whatever barrier lies between them. A vertical level keeps the atoms of its first charge, and has no attraction between electron and hole. Each method's edges are its own highest filled and lowest empty levels of the same cell with nothing added. They can be tail states, and they and the film's own traps can lie on the miscoordinated atoms that a fast quench leaves. U is the level at which a charge gains an electron less that at which it loses one. A carrier counts as spread if under about half of it lies in a sphere of 15 atoms' volume. So small a cell can't hold a shallow, hydrogen-like state. A state with no unpaired electron is spin-restricted. Each method has its own state of each charge, which is the lowest that it found, except that one with a spread carrier has to be 0.7 eV lower to count. Charges that weren't tried can be lower, as the film itself can trap further carriers. A bond is any contact within 0.45 Å of the covalent radii's sum that no third atom bridges at over 80°. An atom's spin or share is that in its Voronoi cell.", "charges_tried": ["+2", "+1", "0"], "site": "6 of 6", "the_host_cells_atoms_by_number_of_bonds_in_r2scan": {"Hf": {"5": 5, "6": 11, "7": 4}, "N": {"3": 12, "4": 8}, "O": {"2": 18, "3": 31, "4": 1}, "Si": {"4": 18, "5": 2}}, "structure_before_relaxing_made_from_the_r2scan_host": {"lattice_angstrom": [[11.024, -0.077, -0.093], [-0.079, 11.324, 0.432], [-0.09, 0.417, 10.899]], "positions_angstrom": {"Hf1": [6.09, 1.53, 8.98], "Hf2": [8.43, 10.49, 3.09], "Hf3": [1.58, 3.59, 2.9], "Hf4": [5.06, 10.51, 1.46], "Hf5": [4.3, 9.34, 9.01], "Hf6": [10.62, 0.95, 1.78], "Hf7": [9.83, 2.17, 5.11], "Hf8": [8.04, 10.81, 10.85], "Hf9": [10.64, 4.67, 10.72], "Hf10": [9.04, 4.27, 2.69], "Hf11": [8.97, 3.08, 8.25], "Hf12": [4.2, 6.08, 1.06], "Hf13": [1.22, 7.35, 8.74], "Hf14": [5.39, 2.86, 1.69], "Hf15": [4.66, 0.62, 5.71], "Hf16": [7.58, 7.58, 1.77], "Hf17": [5.88, 6.02, 4.32], "Hf18": [6.83, 9.03, 6.54], "Hf19": [0.62, 0.16, 7.28], "Hf20": [3.32, 4.26, 9.53], "N21": [4.47, 4.18, 0.36], "N22": [9.35, 8.42, 0.52], "N23": [6.38, 4.64, 5.89], "N24": [2.34, 3.89, 4.8], "N25": [6.11, 8.58, 8.34], "N26": [2.77, 8.55, 7.94], "N27": [10.35, 4.59, 8.78], "N28": [3.22, 1.87, 6.71], "N29": [10.28, 10.21, 2.36], "N30": [0.1, 7.03, 10.56], "N31": [4.55, 11.36, 8.29], "N32": [3.53, 11.46, 4.35], "N33": [8.59, 0.63, 0.89], "N34": [2.95, 11.33, 1.57], "N35": [6.99, 7.4, 5.27], "N36": [7.08, 9.57, 1.71], "N37": [0.62, 6.29, 7.1], "N38": [1.99, 0.59, 9.16], "N39": [8.11, 6.02, 3.23], "N40": [8.09, 1.12, 8.86], "O41": [8.86, 3.36, 10.31], "O42": [8.59, 8.53, 3.56], "O43": [5.82, 3.94, 3.45], "O44": [9.76, 11.42, 6.86], "O45": [5.31, 10.02, 5.45], "O46": [4.89, 7.45, 10.23], "O47": [0.99, 9.53, 0.45], "O48": [0.25, 1.16, 10.98], "O49": [2.34, 5.95, 9.48], "O50": [0.98, 5.07, 1.56], "O51": [7.14, -0.26, 6.49], "O52": [7.63, 3.17, 1.69], "O53": [4.08, 6.22, 5.09], "O54": [8.42, 1.95, 6.56], "O55": [4.57, 9.25, 2.95], "O56": [1.57, 3.82, 7.44], "O57": [10.68, 3.61, 3.78], "O58": [8.69, 10.21, 8.87], "O59": [9.91, 6.76, 5.06], "O60": [10.83, 1.75, 8.39], "O61": [9.41, 0.84, 3.57], "O62": [9.27, 7.57, 8.9], "O63": [6.63, 5.94, 8.47], "O64": [1.45, 6.4, 4.51], "O65": [0.75, 8.58, 5.9], "O66": [3.11, 8.83, 5.13], "O67": [4.48, 4.62, 7.97], "O68": [5.93, 1.95, 5.16], "O69": [1.47, 3.31, 10.19], "O70": [11.08, 9.4, 8.26], "O71": [7.42, 7.37, 10.6], "O72": [0.76, 1.85, 5.85], "O73": [6.83, 3.38, 8.17], "O74": [10.47, 2.99, 1.45], "O75": [3.44, 2.48, 2.37], "O76": [6.36, 2.54, 10.73], "O77": [8.83, 8.86, 6.69], "O78": [1.34, 1.47, 2.88], "O79": [6.04, 11.15, 10.55], "O80": [9.16, 5.91, 11.56], "O81": [8.17, 3.26, 4.29], "O82": [3.55, 10.05, 10.79], "O83": [10.08, 3.82, 6.45], "O84": [5.72, 6.71, 2.21], "O85": [4.07, 2.23, 9.29], "O86": [0.35, 7.68, 2.18], "O87": [5.6, 0.86, 1.91], "O88": [3.16, 5.25, 2.84], "O89": [2.58, 7.16, 0.89], "O90": [2.0, 10.73, 6.64], "Si91": [8.4, 0.37, 7.3], "Si92": [9.38, 7.33, 10.55], "Si93": [3.4, 1.16, 8.24], "Si94": [4.08, 9.84, 4.34], "Si95": [0.16, 4.71, 7.44], "Si96": [0.42, 7.02, 5.6], "Si97": [2.19, 9.13, 6.43], "Si98": [6.04, 4.7, 7.55], "Si99": [2.03, 2.91, 6.14], "Si100": [2.28, 10.51, 0.27], "Si101": [2.82, 5.51, 4.44], "Si102": [0.88, 1.87, 9.71], "Si103": [1.08, 6.67, 1.13], "Si104": [9.5, 8.98, 8.13], "Si105": [6.31, 7.25, 9.37], "Si106": [10.78, 8.97, 1.37], "Si107": [2.92, 0.9, 2.57], "Si108": [7.98, 2.14, 0.44], "Si109": [8.48, 7.16, 4.46], "Si110": [6.6, 3.36, 4.82]}}, "gap_in_hse06_ev": 4.27, "gap_in_r2scan_ev": 3.34, "levels": [{"charges": "+2/+1", "above_valence_edge_in_hse06_ev": 1.28, "below_conduction_edge_in_hse06_ev": 2.99, "above_valence_edge_in_r2scan_ev": 0.5}, {"charges": "+1/0", "above_valence_edge_in_hse06_ev": 0.66, "below_conduction_edge_in_hse06_ev": 3.61, "above_valence_edge_in_r2scan_ev": 0.14}, {"charges": "+2/0", "above_valence_edge_in_hse06_ev": 0.97, "below_conduction_edge_in_hse06_ev": 3.3, "above_valence_edge_in_r2scan_ev": 0.32}], "vertical_levels": [{"from_charge": "+1", "to_charge": "0", "above_valence_edge_in_hse06_ev": 1.94, "below_conduction_edge_in_hse06_ev": 2.33}], "u_by_charge_in_hse06_ev": {"+1": -0.62}, "states_in_hse06": [{"charge": "+2", "unpaired_electrons": 0, "carriers": "bound", "lowest_of_the_charges_tried_at_fermi_levels": "below 0.97 eV", "correction_included_in_hse06_ev": 0.49, "new_bonds_between_anions": ["N23–N35 at 1.52 Å"], "trapped_pairs": [{"what": "two holes, in a new bond", "mainly_on": [{"atom": "N23", "bonds": "N at 1.52, Si at 1.80, Si at 1.81, Hf at 2.36 Å"}, {"atom": "N35", "bonds": "N at 1.52, Si at 1.77, Hf at 2.17, Hf at 2.72 Å"}]}], "unpaired_electrons_tried_in_either_method": [0], "starts": {"HSE06": 2, "r²SCAN": 12}, "largest_force_ev_per_angstrom": 0.02, "relaxed_positions_of_atoms_that_moved_over_0.15_angstrom": {"Hf2": [8.32, 10.39, 3.23], "Hf3": [1.45, 3.46, 2.86], "Hf12": [4.17, 6.11, 0.86], "Hf15": [4.7, 0.78, 5.71], "Hf16": [7.53, 7.53, 1.6], "Hf17": [5.38, 5.99, 4.01], "N23": [6.53, 5.09, 5.86], "N29": [10.14, 10.06, 2.5], "N35": [6.9, 6.51, 5.47], "N39": [8.22, 6.18, 3.05], "O42": [7.88, 8.61, 4.34], "O46": [4.81, 7.53, 10.1], "O53": [3.93, 6.09, 5.33], "O68": [5.91, 2.33, 5.44], "O71": [7.26, 7.4, 10.6], "O73": [6.89, 3.45, 8.04], "O77": [8.8, 8.71, 6.8], "O81": [8.18, 3.42, 4.31], "O84": [5.64, 6.75, 2.08], "O88": [3.44, 5.48, 2.98], "Si92": [9.56, 7.29, 10.59], "Si109": [8.33, 6.98, 4.54], "Si110": [6.67, 3.61, 4.84]}}, {"charge": "+1", "unpaired_electrons": 1, "carriers": "bound", "correction_included_in_hse06_ev": 0.14, "atoms_with_most_spin": [{"atom": "N35", "spin": 0.76, "bonds": "Si at 1.76, Hf at 2.13, Hf at 2.21 Å"}, {"atom": "N23", "spin": 0.12, "bonds": "Si at 1.70, Si at 1.72, Hf at 2.16 Å"}], "other_minima": [{"uncorrected_energy_over_this_in_hse06_ev": 0.19, "unpaired_electrons": 1}, {"uncorrected_energy_over_this_in_hse06_ev": 0.25, "unpaired_electrons": 1}], "unpaired_electrons_tried_in_either_method": [1], "starts": {"HSE06": 6, "r²SCAN": 7}, "largest_force_ev_per_angstrom": 0.023, "relaxed_positions_of_atoms_that_moved_over_0.15_angstrom": {"Hf17": [5.78, 5.94, 4.2], "O42": [8.32, 8.59, 3.73]}}, {"charge": "0", "unpaired_electrons": 0, "lowest_of_the_charges_tried_at_fermi_levels": "above 0.97 eV", "unpaired_electrons_tried_in_either_method": [0], "starts": {"HSE06": 2, "r²SCAN": 3}, "largest_force_ev_per_angstrom": 0.013}]}